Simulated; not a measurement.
{"reaction": "Ni(CO)3(thf) → Ni(CO)3 + THF", "what": "Loss of thf from tricarbonyl(tetrahydrofuran)nickel as a neutral molecule, in the gas", "ligands": {"CO": "carbonyl", "thf": "tetrahydrofuran"}, "about": "Each species is calculated as one uncharged molecule in vacuum, in its lowest form found, whatever its form in a real solid, liquid or vapour. Molecules are chosen to fill series, and some have never been made.", "series": ["Loss of L from Ni(CO)3L as a neutral molecule, in the gas"], "method": {"program": "The DFT code, in Gaussian basis sets, with all electrons and scalar relativity (X2C).", "structures": "Shapes, conformers and spins were searched with the learned potential OrbMol-v2. The lowest few of each spin were then relaxed in PBE0-D3(BJ), which also gave the harmonic vibrations. That used x2c-TZVPPall on C and H, and the energies' basis on other atoms.", "energies": "Single points on those structures, each with a search for lower electronic states, in x2c-TZVPPall (quadruple zeta from K on) with added diffuse functions, and with no counterpoise correction. Open shells are unrestricted, and so is a singlet where that lowers it. Each species has the spin that is lowest in ωB97M-V, which is the main method. ωB97M(2) is a double hybrid.", "CCSD(T)": "On restricted Hartree–Fock orbitals, in x2c-TZVPPall, plus MP2's change on going to x2c-QZVPPall with added diffuse functions. Hf to Hg instead have cc-pwCVTZ-PP and cc-pwCVQZ-PP, with core potentials. The valence is correlated, with any shells just under it, and the rest is frozen. It isn't extrapolated to a complete basis.", "thermal_terms": "An ideal gas at 1 bar, of rigid rotors with PBE0-D3(BJ)'s unscaled harmonic vibrations. The entropy of modes under about 100 cm⁻¹ is damped by Grimme's formula. Only one conformer counts, so entropies and free energies of floppy molecules are rough. All the methods share these terms, and the spin–orbit shift.", "charges_and_bond_orders": "Intrinsic charges and spin populations come from the DFT code's own form of intrinsic atomic orbitals, and bond orders are Wiberg–Mayer indices in similar orbitals.", "spin_orbit_coupling": "Only degenerate radicals' first-order lowering is counted, from their PBE0 orbitals, or for a free atom from the DFT code's built-in PBE atom."}, "check_against_measurements": "On 25 measured binding enthalpies of neutral ligands (mostly CO on transition metals, and amines and ethers on group 13), ωB97M-V is off by a mean of 13 kJ/mol (12%), and misses the marks that were set beforehand. Its changes between like molecules are 52% off, and 23 of the 27 clear ones have the right sign. The other methods' mean errors are PBE0-D3(BJ) 14% (a miss), r²SCAN-D4 17% (a miss), ωB97M(2) 27% (a miss), CCSD(T) 9.9% on 18. CCSD(T)'s leaves out 2 cases with a free Cu atom or opposed spins, withheld by a rule made after this check showed that such values can be far off.", "check_of_the_search": "Of 139 random reactions that were searched again, with 2.5 times the effort and other random starts, 0 of 263 species and 2 of 32 saddles came out over 4 kJ/mol lower. The largest fall in a barrier was 41 kJ/mol (13%). The reaction enthalpies moved by a mean of 0.1 kJ/mol (0.04%). That leaves out 1 whose repeat hadn't ended.", "products_less_reactants": {"enthalpy_at_298_K_kJ_per_mol": {"ωB97M-V": 33.9, "PBE0-D3(BJ)": 34.5, "r²SCAN-D4": 53.6, "ωB97M(2)": 75.3, "CCSD(T)": 54.8}, "agreement": "The 5 values agree on its sign. They span 41 kJ/mol, or 122% of ωB97M-V's.", "its_parts_kJ_per_mol": {"ωB97M-V electronic energy": 40.8, "spin–orbit shift": 0.0, "PBE0-D3(BJ) zero-point energy": -5.1, "heating to 298 K": -1.8}, "PBE0-D3(BJ)_entropy_at_298_K_J_per_mol_K": 150, "ωB97M-V_Gibbs_energy_at_1_bar_kJ_per_mol": {"298 K": -11, "500 K": -44, "700 K": -77}, "D3(BJ)_dispersion's_part_of_PBE0's_value_kJ_per_mol": 15.5}, "the_broken_bond_in_PBE0-D3(BJ)": {"ligand": "thf", "distances_Å": {"Ni–O": 2.164}, "bond_order": 0.09, "relaxed_force_constant_N_per_m": 46, "ligand's_intrinsic_charge_e": 0.07, "ligand's_Bader_charge_e": 0.05, "electronic_energy_to_part_the_unrelaxed_fragments_kJ_per_mol": 61, "their_relaxation_afterwards_kJ_per_mol": {"the rest": -18, "the ligand": -1}}, "ceilings_on_the_rate": {"method": "A rough ceiling, as no path was searched: the equilibrium constant, times the rate at which the two products would rejoin if every collision of hard spheres 5 Å across did so, and at most kT/h. A barrier to rejoining, a change of spin or the need to line up makes the real rate lower, perhaps by powers of ten. It's the forward rate alone, in the high-pressure limit, so a small molecule at a reactor's pressure can be far slower, and a surface far faster. The rates aren't checked against measurements, and an error of 10 kJ/mol changes one 8-fold at 300 °C. The methods share their entropies, whose error can be tenfold too, and isn't in the spread.", "200 °C": {"log10_of_the_rate_per_s": {"ωB97M-V": 13.0, "PBE0-D3(BJ)": 13.0, "r²SCAN-D4": 11.9, "ωB97M(2)": 9.6, "CCSD(T)": 11.8}, "spread_across_methods_in_powers_of_ten": 3.4, "at the cap that kT/h sets": ["ωB97M-V", "PBE0-D3(BJ)"]}, "300 °C": {"log10_of_the_rate_per_s": {"ωB97M-V": 13.1, "PBE0-D3(BJ)": 13.1, "r²SCAN-D4": 13.0, "ωB97M(2)": 11.1, "CCSD(T)": 12.9}, "spread_across_methods_in_powers_of_ten": 2.0, "at the cap that kT/h sets": ["ωB97M-V", "PBE0-D3(BJ)"]}, "400 °C": {"log10_of_the_rate_per_s": {"ωB97M-V": 13.1, "PBE0-D3(BJ)": 13.1, "r²SCAN-D4": 13.1, "ωB97M(2)": 12.1, "CCSD(T)": 13.1}, "spread_across_methods_in_powers_of_ten": 1.0, "at the cap that kT/h sets": ["ωB97M-V", "PBE0-D3(BJ)", "r²SCAN-D4", "CCSD(T)"]}}, "species": [{"species": "Ni(CO)3(thf)", "name": "tricarbonyl(tetrahydrofuran)nickel", "formula": "C7H8NiO4", "spin": "singlet", "starts_relaxed": {"by the learned potential": 24, "by DFT, until clearly higher": 3}, "in_PBE0-D3(BJ)": {"bonds_to_the_centre": [{"ligand": "CO", "count": 3, "distances_Å": {"Ni–C": 1.779}, "bond_order": 0.72, "relaxed_force_constant_N_per_m": 245, "ligand's_intrinsic_charge_e": -0.22}, {"ligand": "thf", "count": 1, "distances_Å": {"Ni–O": 2.164}, "bond_order": 0.09, "relaxed_force_constant_N_per_m": 46, "ligand's_intrinsic_charge_e": 0.07}], "angles_degrees": {"C–Ni–C": [114], "C–Ni–O": [104, 105]}, "centre's_charge_e": {"intrinsic": 0.61, "Bader": 0.53}, "dipole_moment_D": 4.76, "highest_filled_level_eV": -6.61, "orbital_gap_eV": 5.17, "zero_point_energy_kJ_per_mol": 374.6, "entropy_at_298_K_J_per_mol_K": 504, "strongest_harmonic_infrared_bands_[cm⁻¹,km/mol]": [[481, 126], [956, 57], [2100, 2437], [2178, 141], [3024, 57]], "atoms_Å": "Ni 0.000 0.000 0.000; C -0.284 -0.821 -1.552; O -0.432 -1.266 -2.589; C -1.034 1.425 0.249; O -1.649 2.379 0.336; C 1.717 0.284 0.360; O 2.819 0.536 0.502; C -0.671 -3.404 2.737; C -1.179 -2.243 3.615; C -0.752 -0.998 2.849; O -0.664 -1.420 1.492; C -0.055 -2.706 1.528; H 0.063 -4.025 3.250; H -1.496 -4.048 2.434; H -0.756 -2.259 4.619; H -2.263 -2.279 3.710; H -1.462 -0.174 2.892; H 0.229 -0.636 3.179; H 1.029 -2.587 1.641; H -0.256 -3.191 0.574"}}, {"species": "Ni(CO)3", "name": "tricarbonylnickel", "formula": "C3NiO3", "spin": "singlet", "starts_relaxed": {"by the learned potential": 16, "by DFT, until clearly higher": 3}, "in_PBE0-D3(BJ)": {"bonds_to_the_centre": [{"ligand": "CO", "count": 3, "distances_Å": {"Ni–C": 1.783}, "bond_order": 0.69, "relaxed_force_constant_N_per_m": 247, "ligand's_intrinsic_charge_e": -0.16}], "angles_degrees": {"C–Ni–C": [120]}, "centre's_charge_e": {"intrinsic": 0.48, "Bader": 0.46}, "dipole_moment_D": 0.0, "highest_filled_level_eV": -7.44, "orbital_gap_eV": 4.66, "zero_point_energy_kJ_per_mol": 62.2, "entropy_at_298_K_J_per_mol_K": 357, "strongest_harmonic_infrared_bands_[cm⁻¹,km/mol]": [[485, 182], [516, 21], [2128, 2682]], "atoms_Å": "Ni 0.000 0.000 0.000; C 0.819 -1.039 -1.196; O 1.339 -1.700 -1.957; C 0.043 1.773 -0.182; O 0.070 2.902 -0.297; C -0.860 -0.735 1.378; O -1.407 -1.203 2.255"}}, {"species": "THF", "name": "tetrahydrofuran", "formula": "C4H8O", "smiles": "C1CCOC1", "spin": "singlet"}], "run_times": ["search over shapes, conformers and spins, with the learned potential OrbMol-v2, 3 runs (7 to 20 atoms): 16 to 80 s each on 4 vCPUs (AMD EPYC).", "PBE0-D3(BJ) relaxations and vibrations, in the DFT code (20 atoms): 606 s on 8 vCPUs (AMD EPYC).", "single points in four functionals, with PBE0's charges and bond orders, in the DFT code (20 atoms): 195 s on 8 vCPUs (AMD EPYC).", "PBE0-D3(BJ) relaxations and vibrations, in the DFT code, 2 runs (7 to 13 atoms): 22 to 258 s each on 4 vCPUs (AMD EPYC).", "single points in four functionals, with PBE0's charges and bond orders, in the DFT code, 2 runs (7 to 13 atoms): 46 to 60 s each on 4 vCPUs (AMD EPYC).", "CCSD(T) in a triple-zeta basis, and MP2 in a quadruple-zeta one, in the DFT code (20 atoms): 33 s on one H200.", "CCSD(T) in a triple-zeta basis, and MP2 in a quadruple-zeta one, in the DFT code (7 atoms): 88 s on 8 vCPUs (AMD EPYC).", "CCSD(T) in a triple-zeta basis, and MP2 in a quadruple-zeta one, in the DFT code (13 atoms): 18 s on 16 vCPUs (AMD EPYC).", "PBE0-D3(BJ) single points of the two unrelaxed fragments, in the DFT code (7 atoms): 11 s on 8 vCPUs (AMD EPYC)."]}